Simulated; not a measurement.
{"formula": "YMnCo3B", "space_group": "P6/mmm", "property": "altermagnetism and spin splitting", "method": {"name": "r²SCAN", "program": "dft", "known_error": "Its classing of a given order agreed with a second analysis for all 137 antiferromagnets in our tests, so it is as sure as the calculated order and structure."}, "notes": ["In the calculated order, spins are parallel out to 2.55 Å, and opposed in all of the Co–Co pairs at 2.85 Å and in none of the Mn–Mn pairs at 2.94 Å. The real crystal's pattern can be another.", "The remaining notes are on the crystal's structure and ground state.", "r²SCAN puts the magnetic metals Cr, Fe and Co too low in energy beside many of their compounds, so one that has been made can seem unstable, most of all where that element is among its competing phases.", "r²SCAN can give a metal moments that are too large, or that the real one lacks, and can choose the wrong order."], "values": {"is_altermagnet": false, "largest_spin_moment_within_a_sphere_μB": 3.42, "best_other_order_less_best_altermagnet_meV_per_magnetic_atom": -73}, "structure": {"cell": {"a": 5.094, "c": 6.908}, "sites": [["Y", "1a", 0, 0, 0], ["Y", "1b", 0, 0, 0.5], ["Mn", "2c", "1/3", "2/3", 0], ["Co", "6i", 0.5, 0, 0.294], ["B", "2d", "1/3", "2/3", 0.5]], "relaxed_in": "r²SCAN", "starting_structure": "a calculated one, made by putting other elements into a structure from the Materials Project or the Crystallography Open Database and relaxing it with the learned potential PET-OMat"}, "ground_state": {"method": "r²SCAN", "program": "dft", "energy_above_hull_meV_per_atom": 57, "magnetic_order": "antiferromagnetic"}, "notes_on_the_results": {"notes": ["It isn't an altermagnet, since a translation takes one spin's atoms to the other's, which makes the two spins' bands the same at every k-point. Of the orders that were searched, the best altermagnet lies 73 meV per Mn or Co atom higher. That compares the best order of each sort on the structure and k-points of the search's rougher runs, and so leaves out what each gains by relaxing."]}}